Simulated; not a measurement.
{"material": "amorphous SiO₂/largely crystalline HfO₂ with an oxide layer of 75% Tb and 25% Mg", "family": "dipole layers between amorphous silica and largely crystalline hafnia", "design": {"dopant": "Tb", "codopant": "Mg", "share": 25}, "added_cations_1e14_per_cm2": {"Mg": 1.81, "Tb": 5.44}, "method": "Learned potentials made this structure. NEP89 quenched the two films, and PET-MAD relaxed them, and then, with every mass set to 25 u, melted the middle of the stack at 5000 K, held it at 3200 K for 4.5 ps, cooled it to 1400 K in 9 ps and then to 100 K, and relaxed it. r²SCAN in our DFT code at 500 eV (PAW, Γ point, dipole correction) then relaxed it for up to 12 steps, towards 0.12 eV/Å. Atoms tagged 0 stayed where the potentials put them, and those tagged 2 moved as one body. The undoped stacks' and crystalline oxides' values were calculated beforehand in our DFT code, with the same PAW files. A threshold shift is the vacuum step of a blank, which is the same stack with a layer of HfO₂, less this stack's. The learned potential is poor for open 4f shells, so it melted Y in place of Tb, and only the DFT relaxation tells the two apart. There Tb is trivalent, with its 4f electrons held in the core, so their levels are left out of the gap.", "check_against_measurements": "This method missed its check: for six elements, differences between mean shifts were 0.32 V off, where 0.25 was allowed and predicting no change gives 0.44. That supports a large change's direction, and not its size. The other quantities are unchecked. No measured shift was compared for Tb.", "limits": "There is no silicon channel, gate metal or fixed charge, and the layer was put at the interface by hand. The potentials have no explicit long-range electrostatics. PET-MAD's energies favour large dipoles more than r²SCAN's do, so it probably exaggerates differences between layers. The slab's free faces can set its gap. The melt's height is fixed by an assumed volume for each oxide, which the added thickness mostly repeats.", "note": "This is one small glass. Its step scatters from glass to glass by 0.6 to 1.2 V, depending on the layer, so only the mean of many is a prediction. A state's shares are as our DFT code divides it among the atoms, and another division would give other shares.", "caution": "Some of these results are doubtful; see the notes after them.", "zero_of_the_shifts": "The blank only adds HfO₂ to HfO₂, which should shift nothing, yet its vacuum step lies 0.26 ± 0.05 V from that of the stack with no layer, for an unknown cause. So the zero of these shifts is unsure by about that much, and those from the blank were mostly more negative than the measured ones.", "threshold_shift_of_all_cells_V": {"mean": -0.389, "standard_error": 0.071, "cells": 128, "mean_from_the_stack_with_no_layer": -0.124}, "r2SCAN": {"vacuum_step_hafnia_less_silica_eV": -0.38, "slab_gap_eV": 3.849, "highest_filled_state_shares": {"O": 0.95, "Si": 0.0, "Hf": 0.04, "Tb": 0.0, "Mg": 0.0}, "lowest_empty_state_shares": {"O": 0.48, "Si": 0.0, "Hf": 0.52, "Tb": 0.0, "Mg": 0.0}, "threshold_shift_V": -1.208, "largest_force_left_eV_per_angstrom": 0.108, "dopants": {"Mg": {"effective_coordination_number": 3.74, "oxygen_bond_angstrom": 2.011, "share_of_its_oxygens_on_Si": 0.5, "share_of_its_oxygens_on_Hf": 0.5}, "Tb": {"effective_coordination_number": 5.46, "oxygen_bond_angstrom": 2.283, "share_of_its_oxygens_on_Si": 0.31, "share_of_its_oxygens_on_Hf": 0.73}}, "Si_O_Si_bridges": 43, "oxygens_on_one_Si": 10, "O_O_bonds": 0}, "structure_from_the_learned_potentials": {"cell_angstrom": [10.5, 10.5, 29.0], "elements": "O Si O O Si O O O O O O O Si Si O O Si Si O O Si O O O O O O Si Si O Si Si O Si Si Si O Si O O O Si Si O O O O O Si Si O O Si Si O O O O O O Si O O O O Si O O O O Si O O O O Hf O O Hf O O O O O O O Hf O O O O O O Hf O O O O Hf O O O Hf Hf O O Hf Hf O O O O O O O O Hf O Hf O Hf Hf O Hf O Hf O Hf O Hf Hf O Hf O O Hf O Hf Hf O O Hf O Hf Tb Tb O O O Tb O Tb O O O Tb O Tb O Mg O Mg O", "tags": "1110101000100111000001001001111110110001010111110001001000010100101100101222221122111122212121221122121111222111111212221222212121112121222112111111111111111111111", "positions_angstrom": [[8.644, 0.49, 13.958], [2.043, 6.302, 10.922], [7.352, 2.84, 13.214], [10.174, 3.996, 5.197], [6.047, 4.282, 11.114], [6.128, 1.006, 5.675], [5.703, 1.393, 10.22], [4.032, 7.667, 8.298], [0.287, 7.834, 7.513], [8.171, 8.088, 7.862], [4.201, 0.884, 15.256], [9.475, 1.37, 5.588], [5.433, 10.312, 6.569], [3.699, 4.123, 9.442], [9.763, 8.412, 9.862], [10.086, 8.153, 12.481], [9.619, 8.668, 8.262], [2.504, 10.096, 6.83], [2.319, 4.42, 5.575], [2.261, 8.677, 6.028], [0.765, 8.012, 5.968], [6.754, 7.175, 9.868], [1.303, 0.606, 6.458], [10.314, 9.224, 5.357], [8.6, 6.383, 11.32], [5.412, 8.695, 6.251], [7.575, 3.194, 5.499], [8.72, 1.955, 13.24], [3.546, 9.849, 11.981], [3.439, 2.596, 9.915], [7.107, 6.94, 11.442], [8.733, 2.721, 10.372], [9.874, 3.725, 9.75], [4.936, 7.294, 6.994], [4.445, 1.987, 11.017], [4.092, 9.836, 14.828], [6.409, 2.52, 7.801], [6.594, 1.3, 8.862], [6.242, 6.45, 7.441], [2.658, 4.988, 10.264], [8.523, 5.543, 8.421], [9.878, 7.356, 11.112], [10.264, 0.127, 6.242], [8.112, 1.502, 9.452], [2.074, 9.382, 12.262], [2.534, 6.286, 12.461], [4.963, 3.307, 11.936], [7.054, 8.016, 12.645], [9.132, 2.937, 5.905], [0.816, 5.0, 5.829], [6.099, 10.469, 8.052], [2.287, 7.638, 10.07], [6.217, 2.586, 6.176], [9.75, 4.507, 8.294], [9.498, 2.784, 14.447], [9.269, 3.171, 7.509], [0.504, 5.069, 7.427], [4.152, 6.164, 6.117], [0.719, 6.55, 5.265], [4.132, 9.343, 10.527], [3.755, 4.588, 6.348], [5.228, 4.578, 9.749], [2.544, 9.824, 8.423], [3.454, 4.271, 7.912], [0.451, 6.184, 10.853], [7.463, 6.754, 8.434], [5.221, 8.97, 15.591], [7.465, 3.698, 10.708], [3.888, 0.28, 6.428], [4.923, 3.544, 5.849], [3.267, 8.656, 9.321], [9.679, 10.195, 7.704], [9.782, 0.539, 17.868], [2.749, 2.47, 21.783], [0.023, 2.461, 21.978], [4.153, 7.711, 22.273], [2.781, 0.712, 23.734], [8.033, 0.713, 23.735], [3.399, 9.41, 19.37], [0.792, 1.301, 15.888], [0.017, 5.958, 21.982], [8.027, 4.212, 23.749], [1.418, 9.953, 19.188], [9.392, 5.803, 17.797], [5.042, 9.845, 18.206], [5.826, 4.975, 14.608], [9.4, 4.208, 22.274], [2.777, 4.21, 23.744], [0.342, 0.706, 23.793], [9.49, 2.988, 17.169], [2.74, 5.955, 21.786], [7.261, 7.673, 18.794], [7.99, 5.956, 21.788], [8.43, 6.185, 19.421], [8.0, 2.472, 21.788], [0.024, 9.456, 21.974], [3.686, 6.637, 14.8], [4.502, 3.993, 20.1], [1.491, 2.46, 23.366], [8.03, 7.709, 23.739], [1.185, 2.815, 19.183], [5.588, 7.716, 23.803], [6.731, 3.348, 20.218], [9.822, 2.378, 19.038], [9.577, 7.677, 20.203], [8.846, 4.004, 20.037], [4.153, 4.212, 22.273], [6.742, 2.464, 23.37], [5.269, 9.46, 21.982], [9.986, 8.486, 17.679], [7.43, 10.408, 16.758], [7.602, 7.702, 15.723], [2.682, 8.426, 17.68], [6.614, 5.122, 19.259], [3.711, 0.984, 11.997], [0.338, 7.709, 23.798], [2.979, 6.75, 16.701], [5.593, 0.712, 23.796], [9.405, 7.707, 22.27], [5.586, 4.212, 23.802], [6.462, 8.668, 17.302], [4.159, 0.714, 22.27], [2.778, 7.709, 23.741], [6.737, 5.961, 23.374], [5.274, 2.465, 21.98], [7.52, 3.988, 14.827], [5.266, 5.964, 21.987], [10.031, 9.511, 19.426], [2.747, 9.459, 21.785], [4.765, 6.01, 19.111], [9.528, 7.097, 16.257], [6.124, 5.686, 11.96], [1.49, 9.456, 23.366], [6.779, 2.099, 18.88], [7.999, 9.459, 21.786], [3.101, 2.572, 19.463], [0.336, 4.208, 23.8], [9.41, 0.708, 22.268], [6.74, 9.461, 23.368], [3.831, 0.812, 20.114], [3.614, 2.195, 17.611], [1.486, 5.956, 23.37], [4.158, 7.669, 20.094], [8.982, 1.253, 16.127], [1.035, 9.782, 16.7], [5.869, 7.231, 14.421], [10.267, 8.676, 15.061], [2.372, 3.733, 14.961], [2.588, 9.289, 15.12], [3.719, 4.752, 13.722], [9.379, 0.776, 20.228], [1.479, 7.95, 13.73], [1.06, 6.371, 15.909], [3.154, 5.378, 18.12], [4.483, 9.392, 13.264], [0.304, 4.091, 15.768], [5.064, 6.936, 17.348], [5.657, 1.286, 17.136], [9.32, 2.026, 11.729], [2.664, 1.991, 15.824], [9.024, 5.336, 15.107], [8.788, 9.022, 13.682], [7.214, 2.46, 16.018]]}, "structure_after_r2SCAN": {"cell_angstrom": [10.5, 10.5, 29.0], "elements": "O Si O O Si O O O O O O O Si Si O O Si Si O O Si O O O O O O Si Si O Si Si O Si Si Si O Si O O O Si Si O O O O O Si Si O O Si Si O O O O O O Si O O O O Si O O O O Si O O O O Hf O O Hf O O O O O O O Hf O O O O O O Hf O O O O Hf O O O Hf Hf O O Hf Hf O O O O O O O O Hf O Hf O Hf Hf O Hf O Hf O Hf O Hf Hf O Hf O O Hf O Hf Hf O O Hf O Hf Tb Tb O O O Tb O Tb O O O Tb O Tb O Mg O Mg O", "tags": "1110101000100111000001001001111110110001010111110001001000010100101100101222221122111122212121221122121111222111111212221222212121112121222112111111111111111111111", "positions_angstrom": [[8.656, 0.63, 13.985], [2.038, 6.327, 10.924], [7.368, 2.98, 13.215], [10.174, 3.996, 5.197], [6.064, 4.316, 11.105], [6.128, 1.006, 5.675], [5.703, 1.4, 10.213], [4.032, 7.667, 8.298], [0.287, 7.834, 7.513], [8.171, 8.088, 7.862], [4.219, 1.032, 15.234], [9.475, 1.37, 5.588], [5.433, 10.312, 6.569], [3.709, 4.155, 9.447], [9.761, 8.427, 9.862], [10.113, 8.186, 12.484], [9.619, 8.668, 8.262], [2.504, 10.096, 6.83], [2.319, 4.42, 5.575], [2.261, 8.677, 6.028], [0.765, 8.012, 5.968], [6.772, 7.195, 9.861], [1.303, 0.606, 6.458], [10.314, 9.224, 5.357], [8.612, 6.41, 11.339], [5.412, 8.695, 6.251], [7.575, 3.194, 5.499], [8.732, 2.088, 13.253], [3.574, 9.889, 11.973], [3.455, 2.627, 9.91], [7.123, 6.978, 11.435], [8.735, 2.741, 10.364], [9.888, 3.73, 9.742], [4.936, 7.294, 6.994], [4.459, 2.023, 11.012], [4.114, 9.978, 14.826], [6.409, 2.52, 7.801], [6.594, 1.3, 8.862], [6.242, 6.45, 7.441], [2.679, 5.029, 10.266], [8.523, 5.543, 8.421], [9.891, 7.383, 11.124], [10.264, 0.127, 6.242], [8.112, 1.506, 9.458], [2.111, 9.41, 12.257], [2.515, 6.324, 12.464], [4.988, 3.338, 11.921], [7.07, 8.092, 12.598], [9.132, 2.937, 5.905], [0.816, 5.0, 5.829], [6.099, 10.469, 8.052], [2.287, 7.663, 10.071], [6.217, 2.586, 6.176], [9.75, 4.507, 8.294], [9.517, 2.942, 14.433], [9.269, 3.171, 7.509], [0.504, 5.069, 7.427], [4.152, 6.164, 6.117], [0.719, 6.55, 5.265], [4.156, 9.354, 10.522], [3.755, 4.588, 6.348], [5.238, 4.613, 9.742], [2.544, 9.824, 8.423], [3.454, 4.271, 7.912], [0.448, 6.203, 10.828], [7.463, 6.754, 8.434], [5.238, 9.129, 15.614], [7.47, 3.73, 10.665], [3.888, 0.28, 6.428], [4.923, 3.544, 5.849], [3.277, 8.667, 9.327], [9.679, 10.195, 7.704], [9.796, 0.693, 17.878], [2.78, 2.657, 21.788], [0.054, 2.648, 21.983], [4.184, 7.898, 22.279], [2.812, 0.9, 23.74], [8.064, 0.9, 23.74], [3.43, 9.581, 19.382], [0.798, 1.479, 15.893], [0.048, 6.145, 21.988], [8.058, 4.399, 23.754], [1.444, 10.115, 19.185], [9.453, 5.947, 17.816], [5.076, 9.998, 18.218], [5.865, 5.121, 14.611], [9.431, 4.395, 22.279], [2.808, 4.397, 23.749], [0.374, 0.894, 23.798], [9.487, 3.142, 17.173], [2.772, 6.143, 21.791], [7.333, 7.839, 18.788], [8.022, 6.143, 21.793], [8.477, 6.342, 19.434], [8.031, 2.659, 21.793], [0.055, 9.643, 21.98], [3.696, 6.774, 14.797], [4.529, 4.159, 20.099], [1.522, 2.648, 23.371], [8.061, 7.896, 23.744], [1.197, 2.991, 19.172], [5.62, 7.903, 23.808], [6.754, 3.525, 20.232], [9.832, 2.556, 19.042], [9.611, 7.845, 20.212], [8.878, 4.182, 20.046], [4.184, 4.399, 22.278], [6.773, 2.651, 23.376], [5.301, 9.648, 21.987], [10.025, 8.64, 17.696], [7.46, 10.561, 16.765], [7.617, 7.863, 15.735], [2.742, 8.593, 17.676], [6.642, 5.303, 19.273], [3.716, 1.021, 11.979], [0.37, 7.896, 23.803], [3.024, 6.906, 16.723], [5.624, 0.899, 23.801], [9.436, 7.894, 22.276], [5.617, 4.399, 23.807], [6.496, 8.826, 17.319], [4.19, 0.901, 22.275], [2.809, 7.896, 23.746], [6.768, 6.148, 23.379], [5.305, 2.652, 21.986], [7.556, 4.135, 14.833], [5.298, 6.151, 21.992], [10.051, 9.682, 19.438], [2.779, 9.646, 21.79], [4.793, 6.176, 19.136], [9.541, 7.26, 16.284], [6.142, 5.725, 11.939], [1.521, 9.644, 23.371], [6.822, 2.282, 18.897], [8.031, 9.646, 21.791], [3.113, 2.746, 19.478], [0.367, 4.395, 23.805], [9.441, 0.895, 22.273], [6.771, 9.648, 23.373], [3.859, 0.993, 20.115], [3.61, 2.322, 17.634], [1.517, 6.143, 23.375], [4.2, 7.852, 20.1], [8.999, 1.403, 16.138], [1.061, 9.941, 16.722], [5.893, 7.387, 14.415], [10.286, 8.818, 15.063], [2.429, 3.9, 15.032], [2.612, 9.434, 15.106], [3.762, 4.86, 13.737], [9.427, 0.96, 20.235], [1.516, 8.0, 13.78], [1.088, 6.553, 15.924], [3.182, 5.547, 18.146], [4.522, 9.482, 13.272], [0.33, 4.256, 15.807], [5.105, 7.081, 17.366], [5.675, 1.439, 17.149], [9.326, 2.088, 11.737], [2.676, 2.134, 15.84], [9.049, 5.495, 15.117], [8.853, 9.159, 13.671], [7.229, 2.617, 16.018]]}, "notes_on_the_results": {"known_limit": "Where our DFT code holds a lanthanide's 4f shell in the core, it uses pslibrary's PAW files with an added f projector. That projector was set by agreement with VASP, so a repeat in VASP isn't wholly independent. "}, "run_times": ["melt and quench of 2 cells with the learned potential PET-MAD, 64 runs (163 atoms): 2,876 to 5,284 s each on 4 vCPUs (AMD EPYC, Intel Xeon).", "r²SCAN relaxation in our DFT code, 128 runs (163 atoms): 132 to 1,214 s each on 16 vCPUs (AMD EPYC, Intel Xeon).", "HSE06 single point in our DFT code, 4 runs (163 atoms): 536 to 1,090 s each on 16 vCPUs (AMD EPYC, Intel Xeon)."]}